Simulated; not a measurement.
{"series": "CH₃OH splitting across the bonds of organosilicate glass (SiCOH) with one methyl group to each Si", "what_changes": "the bond", "about": "These values are gathered from the members' own records, and the series may have further members that aren't given here. A pair of members is compared in the methods that have both. The methods disagree on it if two put it in opposite orders, each by more than any stated margin, and it's otherwise too close to tell if one is within that margin. Signs are counted likewise. A percentage is null where the mean size is within the margin. Agreement between methods doesn't show that they're right.", "quantities": [{"quantity": "the lowest top over the free gas, in eV", "methods_and_checks": ["Plane-wave PAW DFT in VASP 6.6.1, at Γ, in periodic amorphous cells with no surface, which a learned potential quenched or annealed and DFT relaxed. The learned potential PET-MAD searched the bonds, and r²SCAN+rVV10 repeated a few. The other methods are single points at its structures. A molecule H–Y splits across a bond M–X, to give M–Y and X–H. It reacts, with no second one to help it, and energies have no zero-point term. A top is a path's highest saddle, and its barrier counts from the lowest minimum found before it, inside the film. A lowest value is among the few bonds that DFT repeated, and a typical one is a mean over about three near the potential's median. Energies over the free gas include the strain of making room in a cell of fixed volume, which a surface would spare, and which can outweigh the bonds' own energies in a dense film or for a large molecule. At a metal, Y usually ends among several cations, of which M is only one and needn't be the nearest, so a film's different bonds can give much the same products. In a silicate X may have no second Si, so that the reaction there cuts no bridge between two Si. These reactions missed our thin check against measurements: the lowest energies of reaction were about 1.1 eV (530%) too low, the measured ones lay between our lowest and typical ones, and one of three orders was wrong. In small molecules all four functionals put such tops about 0.2 eV (15%) under CCSD(T)'s, so their agreement doesn't bound the error. A typical value is also unsure by about 0.2 eV (11 to 27%), from the choice of bonds. In films with a metal, a harder search moved values by up to 0.4 eV (about half their size), and a large molecule's typical ones by far more."], "members": [{"member": "Si–CH₃", "r²SCAN+rVV10": 1.43, "r²SCAN": 1.77, "rev-vdW-DF2": 1.47, "PBE0-D3(BJ)": 1.55}, {"member": "Si–O", "r²SCAN+rVV10": 0.95, "r²SCAN": 1.29, "rev-vdW-DF2": 0.94, "PBE0-D3(BJ)": 1.08}], "agreement": {"margin": 0.1, "all methods": {"on_each_member's_sign": {"agree": 2, "disagree": 0}, "on_each_pair's_order": {"agree": 1, "disagree": 0}}, "r²SCAN against r²SCAN+rVV10": {"on_each_member's_sign": {"agree": 2, "disagree": 0}, "on_each_pair's_order": {"agree": 1, "disagree": 0}, "mean_difference": 0.34, "mean_absolute_difference_as_percent_of_the_mean_size": 28.6, "mean_absolute_difference_in_changes_between_members_as_percent_of_their_mean_size": 0.0}, "rev-vdW-DF2 against r²SCAN+rVV10": {"on_each_member's_sign": {"agree": 2, "disagree": 0}, "on_each_pair's_order": {"agree": 1, "disagree": 0}, "mean_difference": 0.015, "mean_absolute_difference_as_percent_of_the_mean_size": 2.1, "mean_absolute_difference_in_changes_between_members_as_percent_of_their_mean_size": 10.4}, "PBE0-D3(BJ) against r²SCAN+rVV10": {"on_each_member's_sign": {"agree": 2, "disagree": 0}, "on_each_pair's_order": {"agree": 1, "disagree": 0}, "mean_difference": 0.125, "mean_absolute_difference_as_percent_of_the_mean_size": 10.5, "mean_absolute_difference_in_changes_between_members_as_percent_of_their_mean_size": 2.1}}}, {"quantity": "the barrier at the bond with the lowest top, in eV", "methods_and_checks": ["Plane-wave PAW DFT in VASP 6.6.1, at Γ, in periodic amorphous cells with no surface, which a learned potential quenched or annealed and DFT relaxed. The learned potential PET-MAD searched the bonds, and r²SCAN+rVV10 repeated a few. The other methods are single points at its structures. A molecule H–Y splits across a bond M–X, to give M–Y and X–H. It reacts, with no second one to help it, and energies have no zero-point term. A top is a path's highest saddle, and its barrier counts from the lowest minimum found before it, inside the film. A lowest value is among the few bonds that DFT repeated, and a typical one is a mean over about three near the potential's median. Energies over the free gas include the strain of making room in a cell of fixed volume, which a surface would spare, and which can outweigh the bonds' own energies in a dense film or for a large molecule. At a metal, Y usually ends among several cations, of which M is only one and needn't be the nearest, so a film's different bonds can give much the same products. In a silicate X may have no second Si, so that the reaction there cuts no bridge between two Si. These reactions missed our thin check against measurements: the lowest energies of reaction were about 1.1 eV (530%) too low, the measured ones lay between our lowest and typical ones, and one of three orders was wrong. In small molecules all four functionals put such tops about 0.2 eV (15%) under CCSD(T)'s, so their agreement doesn't bound the error. A typical value is also unsure by about 0.2 eV (11 to 27%), from the choice of bonds. In films with a metal, a harder search moved values by up to 0.4 eV (about half their size), and a large molecule's typical ones by far more."], "members": [{"member": "Si–CH₃", "r²SCAN+rVV10": 1.82, "r²SCAN": 1.82, "rev-vdW-DF2": 1.73, "PBE0-D3(BJ)": 1.86}, {"member": "Si–O", "r²SCAN+rVV10": 1.52, "r²SCAN": 1.53, "rev-vdW-DF2": 1.4, "PBE0-D3(BJ)": 1.58}], "agreement": {"margin": 0.1, "all methods": {"on_each_member's_sign": {"agree": 2, "disagree": 0}, "on_each_pair's_order": {"agree": 1, "disagree": 0}}, "r²SCAN against r²SCAN+rVV10": {"on_each_member's_sign": {"agree": 2, "disagree": 0}, "on_each_pair's_order": {"agree": 1, "disagree": 0}, "mean_difference": 0.005, "mean_absolute_difference_as_percent_of_the_mean_size": 0.3, "mean_absolute_difference_in_changes_between_members_as_percent_of_their_mean_size": 3.3}, "rev-vdW-DF2 against r²SCAN+rVV10": {"on_each_member's_sign": {"agree": 2, "disagree": 0}, "on_each_pair's_order": {"agree": 1, "disagree": 0}, "mean_difference": -0.105, "mean_absolute_difference_as_percent_of_the_mean_size": 6.3, "mean_absolute_difference_in_changes_between_members_as_percent_of_their_mean_size": 10.0}, "PBE0-D3(BJ) against r²SCAN+rVV10": {"on_each_member's_sign": {"agree": 2, "disagree": 0}, "on_each_pair's_order": {"agree": 1, "disagree": 0}, "mean_difference": 0.05, "mean_absolute_difference_as_percent_of_the_mean_size": 3.0, "mean_absolute_difference_in_changes_between_members_as_percent_of_their_mean_size": 6.7}}}, {"quantity": "the lowest energy of reaction, in eV", "methods_and_checks": ["Plane-wave PAW DFT in VASP 6.6.1, at Γ, in periodic amorphous cells with no surface, which a learned potential quenched or annealed and DFT relaxed. The learned potential PET-MAD searched the bonds, and r²SCAN+rVV10 repeated a few. The other methods are single points at its structures. A molecule H–Y splits across a bond M–X, to give M–Y and X–H. It reacts, with no second one to help it, and energies have no zero-point term. A top is a path's highest saddle, and its barrier counts from the lowest minimum found before it, inside the film. A lowest value is among the few bonds that DFT repeated, and a typical one is a mean over about three near the potential's median. Energies over the free gas include the strain of making room in a cell of fixed volume, which a surface would spare, and which can outweigh the bonds' own energies in a dense film or for a large molecule. At a metal, Y usually ends among several cations, of which M is only one and needn't be the nearest, so a film's different bonds can give much the same products. In a silicate X may have no second Si, so that the reaction there cuts no bridge between two Si. These reactions missed our thin check against measurements: the lowest energies of reaction were about 1.1 eV (530%) too low, the measured ones lay between our lowest and typical ones, and one of three orders was wrong. In small molecules all four functionals put such tops about 0.2 eV (15%) under CCSD(T)'s, so their agreement doesn't bound the error. A typical value is also unsure by about 0.2 eV (11 to 27%), from the choice of bonds. In films with a metal, a harder search moved values by up to 0.4 eV (about half their size), and a large molecule's typical ones by far more."], "members": [{"member": "Si–CH₃", "r²SCAN+rVV10": -1.4, "r²SCAN": -1.32, "rev-vdW-DF2": -1.3, "PBE0-D3(BJ)": -1.28}, {"member": "Si–O", "r²SCAN+rVV10": -0.46, "r²SCAN": -0.15, "rev-vdW-DF2": -0.42, "PBE0-D3(BJ)": -0.37}], "agreement": {"margin": 0.1, "all methods": {"on_each_member's_sign": {"agree": 2, "disagree": 0}, "on_each_pair's_order": {"agree": 1, "disagree": 0}}, "r²SCAN against r²SCAN+rVV10": {"on_each_member's_sign": {"agree": 2, "disagree": 0}, "on_each_pair's_order": {"agree": 1, "disagree": 0}, "mean_difference": 0.195, "mean_absolute_difference_as_percent_of_the_mean_size": 21.0, "mean_absolute_difference_in_changes_between_members_as_percent_of_their_mean_size": 24.5}, "rev-vdW-DF2 against r²SCAN+rVV10": {"on_each_member's_sign": {"agree": 2, "disagree": 0}, "on_each_pair's_order": {"agree": 1, "disagree": 0}, "mean_difference": 0.07, "mean_absolute_difference_as_percent_of_the_mean_size": 7.5, "mean_absolute_difference_in_changes_between_members_as_percent_of_their_mean_size": 6.4}, "PBE0-D3(BJ) against r²SCAN+rVV10": {"on_each_member's_sign": {"agree": 2, "disagree": 0}, "on_each_pair's_order": {"agree": 1, "disagree": 0}, "mean_difference": 0.105, "mean_absolute_difference_as_percent_of_the_mean_size": 11.3, "mean_absolute_difference_in_changes_between_members_as_percent_of_their_mean_size": 3.2}}}, {"quantity": "a typical top over the free gas, in eV", "methods_and_checks": ["Plane-wave PAW DFT in VASP 6.6.1, at Γ, in periodic amorphous cells with no surface, which a learned potential quenched or annealed and DFT relaxed. The learned potential PET-MAD searched the bonds, and r²SCAN+rVV10 repeated a few. The other methods are single points at its structures. A molecule H–Y splits across a bond M–X, to give M–Y and X–H. It reacts, with no second one to help it, and energies have no zero-point term. A top is a path's highest saddle, and its barrier counts from the lowest minimum found before it, inside the film. A lowest value is among the few bonds that DFT repeated, and a typical one is a mean over about three near the potential's median. Energies over the free gas include the strain of making room in a cell of fixed volume, which a surface would spare, and which can outweigh the bonds' own energies in a dense film or for a large molecule. At a metal, Y usually ends among several cations, of which M is only one and needn't be the nearest, so a film's different bonds can give much the same products. In a silicate X may have no second Si, so that the reaction there cuts no bridge between two Si. These reactions missed our thin check against measurements: the lowest energies of reaction were about 1.1 eV (530%) too low, the measured ones lay between our lowest and typical ones, and one of three orders was wrong. In small molecules all four functionals put such tops about 0.2 eV (15%) under CCSD(T)'s, so their agreement doesn't bound the error. A typical value is also unsure by about 0.2 eV (11 to 27%), from the choice of bonds. In films with a metal, a harder search moved values by up to 0.4 eV (about half their size), and a large molecule's typical ones by far more."], "members": [{"member": "Si–CH₃", "note": "It's over 3 bonds.", "r²SCAN+rVV10": 1.86, "r²SCAN": 2.21, "rev-vdW-DF2": 1.9, "PBE0-D3(BJ)": 2.03}, {"member": "Si–O", "note": "It's over 3 bonds.", "r²SCAN+rVV10": 1.44, "r²SCAN": 1.79, "rev-vdW-DF2": 1.45, "PBE0-D3(BJ)": 1.57}], "agreement": {"margin": 0.1, "all methods": {"on_each_member's_sign": {"agree": 2, "disagree": 0}, "on_each_pair's_order": {"agree": 1, "disagree": 0}}, "r²SCAN against r²SCAN+rVV10": {"on_each_member's_sign": {"agree": 2, "disagree": 0}, "on_each_pair's_order": {"agree": 1, "disagree": 0}, "mean_difference": 0.35, "mean_absolute_difference_as_percent_of_the_mean_size": 21.2, "mean_absolute_difference_in_changes_between_members_as_percent_of_their_mean_size": 0.0}, "rev-vdW-DF2 against r²SCAN+rVV10": {"on_each_member's_sign": {"agree": 2, "disagree": 0}, "on_each_pair's_order": {"agree": 1, "disagree": 0}, "mean_difference": 0.025, "mean_absolute_difference_as_percent_of_the_mean_size": 1.5, "mean_absolute_difference_in_changes_between_members_as_percent_of_their_mean_size": 7.1}, "PBE0-D3(BJ) against r²SCAN+rVV10": {"on_each_member's_sign": {"agree": 2, "disagree": 0}, "on_each_pair's_order": {"agree": 1, "disagree": 0}, "mean_difference": 0.15, "mean_absolute_difference_as_percent_of_the_mean_size": 9.1, "mean_absolute_difference_in_changes_between_members_as_percent_of_their_mean_size": 9.5}}}, {"quantity": "a typical barrier, in eV", "methods_and_checks": ["Plane-wave PAW DFT in VASP 6.6.1, at Γ, in periodic amorphous cells with no surface, which a learned potential quenched or annealed and DFT relaxed. The learned potential PET-MAD searched the bonds, and r²SCAN+rVV10 repeated a few. The other methods are single points at its structures. A molecule H–Y splits across a bond M–X, to give M–Y and X–H. It reacts, with no second one to help it, and energies have no zero-point term. A top is a path's highest saddle, and its barrier counts from the lowest minimum found before it, inside the film. A lowest value is among the few bonds that DFT repeated, and a typical one is a mean over about three near the potential's median. Energies over the free gas include the strain of making room in a cell of fixed volume, which a surface would spare, and which can outweigh the bonds' own energies in a dense film or for a large molecule. At a metal, Y usually ends among several cations, of which M is only one and needn't be the nearest, so a film's different bonds can give much the same products. In a silicate X may have no second Si, so that the reaction there cuts no bridge between two Si. These reactions missed our thin check against measurements: the lowest energies of reaction were about 1.1 eV (530%) too low, the measured ones lay between our lowest and typical ones, and one of three orders was wrong. In small molecules all four functionals put such tops about 0.2 eV (15%) under CCSD(T)'s, so their agreement doesn't bound the error. A typical value is also unsure by about 0.2 eV (11 to 27%), from the choice of bonds. In films with a metal, a harder search moved values by up to 0.4 eV (about half their size), and a large molecule's typical ones by far more."], "members": [{"member": "Si–CH₃", "note": "It's over 3 bonds.", "r²SCAN+rVV10": 2.07, "r²SCAN": 2.08, "rev-vdW-DF2": 2.01, "PBE0-D3(BJ)": 2.17}, {"member": "Si–O", "note": "It's over 3 bonds.", "r²SCAN+rVV10": 1.92, "r²SCAN": 1.94, "rev-vdW-DF2": 1.83, "PBE0-D3(BJ)": 1.96}], "agreement": {"margin": 0.1, "all methods": {"on_each_member's_sign": {"agree": 2, "disagree": 0}, "on_each_pair's_order": {"agree": 1, "disagree": 0}}, "r²SCAN against r²SCAN+rVV10": {"on_each_member's_sign": {"agree": 2, "disagree": 0}, "on_each_pair's_order": {"agree": 1, "disagree": 0}, "mean_difference": 0.015, "mean_absolute_difference_as_percent_of_the_mean_size": 0.8, "mean_absolute_difference_in_changes_between_members_as_percent_of_their_mean_size": 6.7}, "rev-vdW-DF2 against r²SCAN+rVV10": {"on_each_member's_sign": {"agree": 2, "disagree": 0}, "on_each_pair's_order": {"agree": 1, "disagree": 0}, "mean_difference": -0.075, "mean_absolute_difference_as_percent_of_the_mean_size": 3.8, "mean_absolute_difference_in_changes_between_members_as_percent_of_their_mean_size": 20.0}, "PBE0-D3(BJ) against r²SCAN+rVV10": {"on_each_member's_sign": {"agree": 2, "disagree": 0}, "on_each_pair's_order": {"agree": 1, "disagree": 0}, "mean_difference": 0.07, "mean_absolute_difference_as_percent_of_the_mean_size": 3.5, "mean_absolute_difference_in_changes_between_members_as_percent_of_their_mean_size": 40.0}}}, {"quantity": "a typical energy of reaction, in eV", "methods_and_checks": ["Plane-wave PAW DFT in VASP 6.6.1, at Γ, in periodic amorphous cells with no surface, which a learned potential quenched or annealed and DFT relaxed. The learned potential PET-MAD searched the bonds, and r²SCAN+rVV10 repeated a few. The other methods are single points at its structures. A molecule H–Y splits across a bond M–X, to give M–Y and X–H. It reacts, with no second one to help it, and energies have no zero-point term. A top is a path's highest saddle, and its barrier counts from the lowest minimum found before it, inside the film. A lowest value is among the few bonds that DFT repeated, and a typical one is a mean over about three near the potential's median. Energies over the free gas include the strain of making room in a cell of fixed volume, which a surface would spare, and which can outweigh the bonds' own energies in a dense film or for a large molecule. At a metal, Y usually ends among several cations, of which M is only one and needn't be the nearest, so a film's different bonds can give much the same products. In a silicate X may have no second Si, so that the reaction there cuts no bridge between two Si. These reactions missed our thin check against measurements: the lowest energies of reaction were about 1.1 eV (530%) too low, the measured ones lay between our lowest and typical ones, and one of three orders was wrong. In small molecules all four functionals put such tops about 0.2 eV (15%) under CCSD(T)'s, so their agreement doesn't bound the error. A typical value is also unsure by about 0.2 eV (11 to 27%), from the choice of bonds. In films with a metal, a harder search moved values by up to 0.4 eV (about half their size), and a large molecule's typical ones by far more."], "members": [{"member": "Si–CH₃", "note": "It's over 3 bonds.", "r²SCAN+rVV10": -1.26, "r²SCAN": -1.19, "rev-vdW-DF2": -1.16, "PBE0-D3(BJ)": -1.15}, {"member": "Si–O", "note": "It's over 3 bonds.", "r²SCAN+rVV10": 0.13, "r²SCAN": 0.46, "rev-vdW-DF2": 0.22, "PBE0-D3(BJ)": 0.24}], "agreement": {"margin": 0.1, "all methods": {"on_each_member's_sign": {"agree": 2, "disagree": 0}, "on_each_pair's_order": {"agree": 1, "disagree": 0}}, "r²SCAN against r²SCAN+rVV10": {"on_each_member's_sign": {"agree": 2, "disagree": 0}, "on_each_pair's_order": {"agree": 1, "disagree": 0}, "mean_difference": 0.2, "mean_absolute_difference_as_percent_of_the_mean_size": 28.8, "mean_absolute_difference_in_changes_between_members_as_percent_of_their_mean_size": 18.7}, "rev-vdW-DF2 against r²SCAN+rVV10": {"on_each_member's_sign": {"agree": 2, "disagree": 0}, "on_each_pair's_order": {"agree": 1, "disagree": 0}, "mean_difference": 0.095, "mean_absolute_difference_as_percent_of_the_mean_size": 13.7, "mean_absolute_difference_in_changes_between_members_as_percent_of_their_mean_size": 0.7}, "PBE0-D3(BJ) against r²SCAN+rVV10": {"on_each_member's_sign": {"agree": 2, "disagree": 0}, "on_each_pair's_order": {"agree": 1, "disagree": 0}, "mean_difference": 0.11, "mean_absolute_difference_as_percent_of_the_mean_size": 15.8, "mean_absolute_difference_in_changes_between_members_as_percent_of_their_mean_size": 0.0}}}]}